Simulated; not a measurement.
{"formula": "Y2Co2SnSiC", "space_group": "Cm", "property": "Bader charges", "method": {"name": "r²SCAN, with Bader's analysis of the density", "program": "our DFT code", "known_error": "In our tests on over 100 crystals, our DFT code's and VASP's mean charges of an element differed by 0.01 e in the median, and by about 0.3 e at most, in perchlorates, where our DFT code's match a calculation with all the electrons."}, "notes": ["A Bader charge is not an oxidation state: in a salt it's usually smaller, and in an alloy it also counts how the atoms share the space.", "Our own script averages the atoms' charges, and gives any maximum of the density on a bond between two like atoms of a non-metal or metalloid to those atoms.", "Electrons between the atoms, as in an electride, count as an atom's unless the density has a maximum there.", "The values leave out spin–orbit coupling.", "The remaining notes are on the crystal's structure and ground state.", "r²SCAN puts the magnetic metals Cr, Fe and Co too low in energy beside many of their compounds, so one that has been made can seem unstable, most of all where that element is among its competing phases.", "r²SCAN can give a metal moments that are too large, or that the real one lacks, and can choose the wrong order."], "structure": {"cell": {"a": 10.952, "b": 3.975, "c": 6.993, "beta": 128.89}, "sites": [["Y", "2a", 0, 0, 0], ["Y", "2a", 0.1156, 0, 0.5736], ["Co", "2a", 0.3558, 0, 0.1737], ["Co", "2a", 0.7323, 0, 0.3361], ["Sn", "2a", 0.3994, 0, 0.5806], ["Si", "2a", 0.7237, 0, 0.9968], ["C", "2a", 0.5489, 0, 0.272]], "relaxed_in": "r²SCAN", "starting_structure": "a calculated one from the Open Quantum Materials Database"}, "values": {"mean_charges_e": {"Y": 1.7, "Co": -0.29, "Sn": -0.76, "Si": -0.67, "C": -1.39}, "mean_basin_volumes_Å3": {"Y": 15.2, "Co": 14.3, "Sn": 25.6, "Si": 20.5, "C": 13.4}}, "ground_state": {"method": "r²SCAN", "program": "our DFT code", "energy_above_hull_meV_per_atom": 103, "magnetic_order": "antiferromagnetic"}, "run_times": {"this_property": ["Our DFT code, r²SCAN single point with Bader charges (28 atoms, 216 k-points, spin-polarised): 11 min on 16 vCPUs (Intel Xeon)."]}}